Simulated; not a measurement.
{"formula": "CuZnF6", "space_group": "P-31c", "property": "band gap", "method": {"name": "HSE06, without phonons or spin–orbit coupling", "program": "dft", "known_error": "In our tests HSE06 and r²SCAN disagreed on which magnets are half-metals, as on Co₂MnSi and Co₂FeSi, and we have no test of one spin's gap against measurement."}, "notes": ["HSE06 exaggerates a metal's splitting of the spins, and can make a half-metal of one that really has no such gap, or no moments.", "The calculation keeps the crystal's symmetry, so it could miss a gap that needs orbitals or charges to order, or atoms to pair.", "The remaining notes are on the crystal's structure and ground state.", "Without a U, r²SCAN can turn an insulating oxide or halide with moments into a metal.", "r²SCAN can give a metal moments that are too large, or that the real one lacks, and can choose the wrong order."], "caution": "The crystal's structure or ground state is in some doubt; see the notes after the results.", "structure": {"cell": {"a": 4.795, "c": 8.943}, "sites": [["Cu", "2b", 0, 0, 0], ["Zn", "2c", "1/3", "2/3", 0.25], ["F", "12i", 0.0215, 0.3232, 0.1195]], "relaxed_in": "r²SCAN", "starting_structure": "a calculated one from the Alexandria database"}, "values": {"band_gap_eV": 0.0, "gap_of_one_spin_eV": 3.43, "sizes_of_the_largest_moments_within_atomic_spheres_μB": {"Cu": 1.07, "Zn": 0.14}}, "ground_state": {"method": "r²SCAN", "program": "dft", "energy_above_hull_meV_per_atom": 45, "band_gap_eV": 0.0, "magnetic_order": "ferromagnetic"}, "notes_on_the_results": {"notes": ["The valence and conduction bands overlap, by at least 0.41 eV.", "It is a half-metal in HSE06: the minority spin has a gap of 3.43 eV, with the Fermi level about 1.0 eV above the gap's lower edge.", "In r²SCAN it is a half-metal too.", "The remaining notes are on the crystal's structure and ground state.", "Another structure of this formula, one from Alexandria in space group R-3, lies 11 meV per atom below the crystal.", "The Cu ions lie on a symmetry axis and, by a rough count from the net moment, may have their d level partly filled. Uniform strains that split it led to no clearly lower state, but no run started from a Jahn–Teller distortion that alternates from ion to ion. So r²SCAN could have missed a gap that needs such a distortion, or an order of the orbitals or charges."]}, "run_times": {"this_property": ["HSE06 single point with band energies, 2 runs (16 atoms, 108 k-points, bands at 13 k-points, spin-polarised): 5.5 to 6.3 min each on 16 vCPUs.", "PBEsol+U single point, 6 runs (16 atoms, 18 k-points, spin-polarised): 6 to 10 s each on 4 vCPUs (AMD EPYC), summing to 50 s.", "PBEsol+U search for the lowest filling of the orbitals (16 atoms, 18 k-points, spin-polarised, light settings): 6 s on 4 vCPUs (AMD EPYC).", "Together these used 3.2 vCPU-hours."]}}